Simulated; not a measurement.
{"formula": "CoPd3Cu2", "space_group": "P4/mmm", "property": "surface energy and work function", "of": {"face": "(1 0 0)", "terminations": ["CoCu2, with 3 Pd at 1.37 Å beneath it as cut", "3 Pd, with CoCu2 at 1.37 Å beneath it as cut"]}, "method": {"name": "r²SCAN on a slab", "program": "dft", "known_error": "In our r²SCAN tests on four faces of Fe and Ni, work functions were 0.25 to 1.0 eV too low, and Fe's mean surface energy matched measurement; other magnets' are untested."}, "notes": ["The slab was started in the crystal's magnetic order, and no other was tried at the face.", "The surface stress is rough: in our test on one face of a metal, it went from 0.8 to 1.9 N/m with the mesh and the thickness.", "The moments are sizes, for each element's outermost atoms, however deep those lie. Each is within a sphere whose radius is about 0.4 of its atom's shortest bond, so a change in that bond at the face changes the value by that alone.", "The slab's two sides differ, so its energy and stress are their means, and any pair of numbers is in the order of the terminations.", "The slab is bare and stoichiometric. A learned potential (PET-OMat) chose its cut and starting positions, from which r²SCAN relaxed it, with its middle held. A reconstruction may have been missed, and no other thickness was tried.", "The remaining notes are on the crystal's structure and ground state.", "r²SCAN puts the magnetic metals Cr, Fe and Co too low in energy beside many of their compounds, so one that has been made can seem unstable, most of all where that element is among its competing phases.", "r²SCAN can give a metal moments that are too large, or that the real one lacks, and can choose the wrong order."], "caution": "Some of these results are doubtful; see the notes after them.", "structure": {"cell": {"a": 2.745, "c": 10.565}, "sites": [["Co", "1a", 0, 0, 0], ["Pd", "1d", 0.5, 0.5, 0.5], ["Pd", "2h", 0.5, 0.5, 0.1665], ["Cu", "2g", 0, 0, 0.3351]], "relaxed_in": "r²SCAN", "starting_structure": "a calculated one from the Alexandria database", "slab": {"atoms": 48, "thickness_A": 11.0, "surface_cell": {"a": 2.74, "b": 21.13, "gamma": 90.0}}}, "values": {"mean_surface_energy_J_per_m2": 1.81, "work_function_eV": [4.55, 4.44], "mean_tensile_surface_stress_averaged_over_directions_N_per_m": 1.4, "outer_atoms_move_out_from_slab_middle_A": [{"Co": -0.33, "Cu": -0.08}, {"Pd": -0.04}], "moment_within_spheres_of_topmost_atoms_μB": [{"Co": 2.28}, {"Co": 2.28}], "their_moment_within_spheres_in_the_crystal_μB": [{"Co": 2.26}, {"Co": 2.26}]}, "ground_state": {"method": "r²SCAN", "program": "dft", "energy_above_hull_meV_per_atom": 34, "magnetic_order": "antiferromagnetic", "kind_of_order_is_decided_in_this_method": false}, "notes_on_the_results": {"notes": ["Those differ slightly, which adds to the error of any difference between the runs, and can by itself fail a check.", "The cut breaks 27.6 Pd–Cu (2.61 to 2.63 Å), 13.8 Co–Pd (2.62 Å), 10.3 Pd–Pd (2.74 Å), 6.9 Cu–Cu (2.74 Å) and 3.4 Co–Co (2.74 Å) bonds per nm², for the two new faces together.", "Another cut of this face gives 1.8 J/m².", "Another cut of this face gives 1.82 J/m².", "The remaining notes are on the crystal's structure and ground state.", "The magnetic order is undecided, since the lowest states are too close to rank with confidence."]}, "run_times": {"this_property": ["The learned potential PET-OMat, first guess at the structure, which DFT may not use (12 atoms): 8 s on 4 vCPUs (Intel Xeon).", "The learned potential PET-OMat, screening and relaxations of candidate slabs, 3 runs (at most 96 atoms): from 30 s (1 face) to 2.9 min (12 faces) on 16 vCPUs, summing to 4.3 min.", "r²SCAN relaxation in a fixed cell, 5 runs (spin-polarised, cell with vacuum): from 23 s (12 atoms, 196 k-points, 4 steps) to 14 min (48 atoms, 28 k-points, 5 steps) on 16 vCPUs, summing to 29 min.", "r²SCAN single point, 8 runs (spin-polarised): from 28 s (12 atoms, 400 k-points, cell with vacuum) to 16 min (48 atoms, 60 k-points, cell with vacuum) on 16 vCPUs, summing to 42 min.", "r²SCAN relaxation in a fixed cell (48 atoms, 28 k-points, spin-polarised, cell with vacuum, 4 steps): 43 min on 16 vCPUs (AMD EPYC).", "r²SCAN single point (48 atoms, 60 k-points, spin-polarised, cell with vacuum): 46 min on 16 vCPUs (AMD EPYC).", "Together these used 44 vCPU-hours.", "These runs were for 6 cuts of its faces together."]}}